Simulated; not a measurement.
{"formula": "Na3DyBi2S6", "space_group": "C2/m", "property": "relaxed structure and formation energy", "method": {"name": "r²SCAN", "program": "Our DFT code, and our DFT code for spin–orbit coupling", "known_error": "On compounds of trivalent lanthanides with 4f in the core in our tests, it missed measured volumes by 1.5% and five formation enthalpies by 0.1 eV per atom on average. Its competing phases and elements may have used any of our builds. Put on one zero, their energies agreed within 0.13 meV per atom in nine of ten, but about one magnetic run in fifty ended in another state."}, "notes": ["A learned potential took the relaxation's first steps, and DFT finished it. No distortion of lower symmetry was looked for, except any that an order of spins or orbitals brings, so the crystal may be unstable against one.", "The values with spin–orbit coupling rest on a further run, with no atom moved. All the others leave it out. In our tests on four compounds of Pb, formation energies lay 0.12 eV per atom below measured enthalpies on average without the coupling, and 0.03 below with it.", "The hull is built from a list of measured and predicted phases of these elements, in the same method. Most of those were relaxed by a learned potential and then loosely by DFT, which in a few left the potential's cell as it was.", "A label such as Na1 counts that element's sites, in the structure's order.", "Our list of phases has no other structure of this formula, so none was compared.", "Dy is calculated as trivalent, with its 4f electrons held in the core, so their moment and levels are left out. Its PAW file is pslibrary's, regenerated with an added f projector that was set by agreement with VASP.", "Without spin–orbit coupling, the gap in r²SCAN of a compound of Pb, Bi or Po can be far wider than the real one, as it is in PbTe and Bi₂Te₃.", "With spin–orbit coupling a gap in r²SCAN is usually too narrow, so it needn't be nearer the real one than the gap without."], "structure": {"cell": {"a": 6.979, "b": 12.09, "c": 7.068, "beta": 109.22}, "sites": [["Na", "2a", 0, 0, 0], ["Na", "4g", 0, 0.3293, 0], ["Dy", "2d", 0, 0.5, 0.5], ["Bi", "4h", 0, 0.1661, 0.5], ["S", "4i", 0.2525, 0, 0.7347], ["S", "8j", 0.241, 0.3372, 0.7344]], "relaxed_in": "r²SCAN", "before_relaxation": {"source": "a calculated one from the Alexandria database", "space_group": "C2/m", "cell": {"a": 7.014, "b": 12.155, "c": 7.138, "beta": 109.15}, "sites": [["Na", "2a", 0, 0, 0], ["Na", "4g", 0, 0.3286, 0], ["Dy", "2d", 0, 0.5, 0.5], ["Bi", "4h", 0, 0.166, 0.5], ["S", "4i", 0.2523, 0, 0.733], ["S", "8j", 0.2403, 0.3373, 0.7327]]}}, "values": {"formation_energy_eV_per_atom": -1.3, "energy_above_hull_meV_per_atom": 0, "band_gap_eV": 2.45, "gap_is_direct": false, "least_direct_gap_eV": 2.63, "density_g_per_cm3": 4.96, "volume_Å3_per_atom": 23.46, "magnetic_order_without_4f_moments": "none", "formation_energy_with_spin_orbit_eV_per_atom": -1.239, "band_gap_with_spin_orbit_eV": 1.81, "least_direct_gap_with_spin_orbit_eV": 1.99, "dimensions_of_bonding": 3, "is_polar": false, "nearest_neighbours_Å": {"Dy–S": 2.76, "Bi–S": 2.82, "Na–S": 2.9}, "neighbours": {"Na1": "6 S (4 at 2.90 and 2 at 2.97 Å) [NaS₆ octahedron, angles 85 to 95°]", "Na2": "6 S (2 at 2.91, 2 at 2.93 and 2 at 2.94 Å) [NaS₆ octahedron, angles 85 to 94°]", "Dy": "6 S at 2.76 Å [DyS₆ octahedron]", "Bi": "6 S (2 at 2.82 and 4 at 2.83 Å) [BiS₆ octahedron, angles 86 to 92°]", "S1": "1 Dy at 2.76 Å, 2 Bi at 2.82 Å and 3 Na (2 at 2.94 and 1 at 2.97 Å)", "S2": "1 Dy at 2.76 Å, 2 Bi at 2.83 Å and 3 Na (1 at 2.90, 1 at 2.91 and 1 at 2.93 Å)"}, "shortest_distances_of_other_pairs_Å": {"Na–Na": 3.98}, "lowest_mixture_of_other_formulas": [{"formula": "NaBiS2", "space_group": "R-3m", "share_of_atoms": 0.667, "formation_energy_eV_per_atom": -0.878, "structure_is_from": "the Materials Project"}, {"formula": "NaDyS2", "space_group": "R-3m", "share_of_atoms": 0.333, "formation_energy_eV_per_atom": -2.143, "structure_is_from": "the Materials Project"}], "energy_above_that_mixture_meV_per_atom": 0}, "notes_on_the_results": {"notes": ["Through its 6 S, each Na shares edges with 6 Na, 2 Dy and 4 Bi, and corners with 2 Dy and 4 Bi. Through its 6 S, Dy shares edges with 6 Na and 6 Bi, and corners with 6 Na. Through its 6 S, Bi shares edges with 6 Na, 3 Dy and 3 Bi, and corners with 6 Na.", "The formation energy is relative to bcc Na, hcp Dy (with weak ferromagnetic 5d moments in r²SCAN; another order or stacking of that metal may lie slightly lower), rhombohedral Bi and orthorhombic S₈.", "Formation energies here have false steps from one lanthanide to the next. The energy above the hull mostly cancels these steps. These calculations overstate the lanthanides' contraction. In our r²SCAN tests against measured cells, insulators' volumes were typically 2% too large with Pr or Nd and 1 to 2% too small with Dy to Tm, against 0.5% too large with Y, La or Lu.", "No moments survive from a start with parallel spins.", "The band gap is indirect, from the zone-boundary point k = (0, 1, 0) to a point near k = (0, 0, 0.19). The least direct gap lies at a point near k = (0.06, 0, 0.19). Here k is in the reciprocal axes of the conventional cell.", "The earlier builds can't add it with PAW files that hold 4f electrons in the core. The two runs' gaps are 1.81 eV with the coupling and 2.45 eV without it, and the gap that is given adds that change to the ground state's own."]}, "run_times": {"relaxation_and_ground_state": ["The learned potential PET-OMat, first guess at the structure, which DFT may not use (12 atoms): 12 s on 4 vCPUs (AMD EPYC).", "Our DFT code, r²SCAN single point, 2 runs (12 atoms): 26 s (36 k-points, spin-polarised) and 35 s (135 k-points) on 4 vCPUs (Intel Xeon).", "Our DFT code, r²SCAN relaxation (12 atoms, 36 k-points, 5 steps): 25 s on 4 vCPUs (Intel Xeon).", "Our DFT code, r²SCAN single point with band energies (12 atoms, 36 k-points, bands at 66 k-points): 8 s on 16 vCPUs (Intel Xeon).", "Our DFT code, r²SCAN single point with band energies (12 atoms, 36 k-points, bands at 29 k-points): 20 s on 4 vCPUs (Intel Xeon).", "Our DFT code, r²SCAN single point with band energies (12 atoms, 3×3×3 k-mesh, bands at 13 k-points): 19 s on 4 vCPUs (Intel Xeon).", "Our DFT code, r²SCAN+SOC single point with band energies (12 atoms, 3×3×3 k-mesh, bands at 13 k-points, with a search for the band edges over many further k-points): 72 s on 4 vCPUs (Intel Xeon).", "Together these used 16 vCPU-minutes."]}}